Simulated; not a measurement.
{"formula": "Tl2HAsO4", "space_group": "P1", "property": "effective masses", "method": {"name": "r²SCAN without spin–orbit coupling or phonons, as the bare bands' conductivity masses, averaged over each edge's carriers at 300 K", "program": "The DFT code and BoltzTraP2 26.3.1", "known_error": "Without spin–orbit coupling, masses in compounds of Tl, Pb, Bi, Po or At can be far off, and in our tests on two lead chalcogenides were about four times the measured ones or more."}, "notes": ["A carrier's mass is the harmonic mean over directions.", "The distance to the next band is the least at one k-point, among the states within 0.1 eV of the edge.", "Spin–orbit coupling on its heavy atoms can change the masses markedly.", "Coordinates of k are in the reciprocal axes of the conventional cell.", "The remaining notes are on the crystal's structure and ground state.", "The gap in r²SCAN is typically 20 to 30% too narrow, by our tests.", "With spin–orbit coupling a gap in r²SCAN is usually too narrow, so it needn't be nearer the real one than the gap without."], "caution": "The crystal's structure or ground state is in some doubt; see the notes after the results.", "structure": {"cell": {"a": 4.575, "b": 5.352, "c": 6.297, "alpha": 104.46, "beta": 86.54, "gamma": 108.27}, "sites": [["Tl", "1a", 0, 0, 0], ["Tl", "1a", 0.6428, 0.3158, 0.6371], ["H", "1a", 0.6723, 0.5121, 0.1989], ["As", "1a", 0.2665, 0.6647, 0.3505], ["O", "1a", -0.0784, 0.422, 0.2789], ["O", "1a", 0.2534, -0.0302, 0.3342], ["O", "1a", 0.3997, 0.666, 0.5912], ["O", "1a", 0.5081, 0.5699, 0.1389]], "relaxed_in": "r²SCAN", "starting_structure": "a calculated one from the Alexandria database"}, "values": {"electron_mass_mₑ": 0.44, "electron_masses_by_direction_mₑ": {"at 26° from the normal to the ac plane": 0.38, "at 11° from the normal to the ab plane": 0.39, "at 6° from a": 0.63}, "electron_mass_within_layers_mₑ": 0.47, "electron_density_of_states_mass_mₑ": 0.71, "effective_density_of_conduction_states_at_300_K_per_cm3": 1.5e+19, "conduction_bottom_at": "near k = (0, 0.3, 0.33)", "distance_to_the_next_conduction_band_eV": 2.0, "hole_mass_mₑ": 0.92, "hole_masses_by_direction_mₑ": {"at 7° from [101]": 0.48, "at 27° from b": 1.1, "at 28° from the normal to the bc plane": 4.1}, "hole_mass_within_layers_mₑ": 1.2, "hole_density_of_states_mass_mₑ": 1.2, "effective_density_of_valence_states_at_300_K_per_cm3": 3.4e+19, "valence_top_at": "Γ", "distance_to_the_next_valence_band_eV": 1.26}, "ground_state": {"method": "r²SCAN", "program": "dft", "energy_above_hull_meV_per_atom": 16, "magnetic_order": "none"}, "notes_on_the_results": {"notes": ["The remaining notes are on the crystal's structure and ground state.", "The crystal's relaxation moved far from the starting structure."]}, "run_times": {"this_property": ["r²SCAN single point with band energies, 5 runs (8 atoms, 75 k-points): from 8 s to 18 s (both of those: bands at 320 k-points) on 16 vCPUs (Intel Xeon), summing to 58 s.", "r²SCAN single point with band energies (8 atoms, 75 k-points, bands at 1 k-point): 11 s on 4 vCPUs (Intel Xeon).", "BoltzTraP2, band interpolation and Boltzmann transport (8 atoms, 2 bands, 705 irreducible k-points): 11 s on 4 vCPUs (AMD EPYC).", "Together these used 17 vCPU-minutes."]}}